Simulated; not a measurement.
{"formula": "Ca2NiAgN", "space_group": "P4/mmm", "property": "electric field gradients and quadrupole couplings", "method": {"name": "r²SCAN", "program": "our DFT code", "known_error": "In our tests on 74 crystals, none a known magnet or with a U, 83 quadrupole couplings lay typically 10% from the measured ones, but small ones can be far off, and in four salts with nearly degenerate d orbitals Fe's Mössbauer splittings were mostly 1.6 to 3 times too large."}, "notes": ["The gradients are for atoms at rest. Vzz is the tensor's principal value of largest size. A coupling is the size of eQVzz/h, for the isotope's tabulated quadrupole moment Q (Stone, IAEA, INDC(NDS)-0833, 2021).", "The gradient at Ni is less sure than the known error says. In our repeats of gradients over 0.3 × 10²¹ V/m² that passed our other checks, our DFT code's and VASP's sizes differed by over a quarter at 17 of 48 sites of Ni and 12 of 44 of Ir, against 4% of all others.", "The gradients are those of the magnetic state, whose order, uneven filling of the orbitals or slight distortion can give a site a gradient or an asymmetry that the structure's symmetry forbids. Where it makes a site's atoms differ, the largest is given. An NQR line leaves out the hyperfine field of that order, which would split it."], "caution": "Some of these results are doubtful; see the notes after them.", "structure": {"cell": {"a": 5.013, "c": 3.608}, "sites": [["Ca", "2e", 0, 0.5, 0.5], ["Ni", "1a", 0, 0, 0], ["Ag", "1c", 0.5, 0.5, 0], ["N", "1b", 0, 0, 0.5]], "relaxed_in": "r²SCAN", "starting_structure": "a calculated one from the Alexandria database"}, "values": {"sites": {"Ca": {"Vzz_1e21_V_per_m2": -5.63, "asymmetry": 0.05, "isotope": "43Ca", "quadrupole_coupling_size_MHz": 5.55, "highest_NQR_line_MHz": 1.19}, "Ni": {"Vzz_1e21_V_per_m2": -2.4, "asymmetry": 0.0, "isotope": "61Ni", "quadrupole_coupling_size_MHz": 9.41, "highest_NQR_line_MHz": 4.71}, "Ag": {"Vzz_1e21_V_per_m2": -5.72, "asymmetry": 0.0}, "N": {"Vzz_1e21_V_per_m2": -0.42, "asymmetry": 0.0, "Vzz_axis": "along c (towards a neighbouring Ni)", "isotope": "14N", "quadrupole_coupling_size_MHz": 0.209, "highest_NQR_line_MHz": 0.156}}}, "ground_state": {"method": "r²SCAN", "program": "our DFT code", "energy_above_hull_meV_per_atom": 35, "magnetic_order": "antiferromagnetic"}, "notes_on_the_results": {"notes": ["By Löwdin's projections, N's p orbital along the axis of Vzz holds 1.44 electrons, and the two across it 1.47 each on average. These counts move charge from anions to cations, so they compare only between sites with like neighbours, and to about 0.03 electron. In our tests an imbalance of under 0.2 electron followed the gradient poorly.", "At Ca, Ni and Ag, a coarser mesh of k-points may change the gradient by up to a quarter, or by 0.04 × 10²¹ V/m² where it is small.", "The remaining notes are on the crystal's structure and ground state.", "DFT often gives a metal weak moments that the real one lacks, so this one's may not be real."]}, "run_times": {"this_property": ["Our DFT code, r²SCAN single point with electric field gradients, 2 runs (10 atoms, spin-polarised): 24 s (1,078 k-points) and 32 s (2,048 k-points) on 16 vCPUs (AMD EPYC).", "Our DFT code, r²SCAN single point (10 atoms, 450 k-points, spin-polarised): 40 s on 4 vCPUs (AMD EPYC).", "Together these used 18 vCPU-minutes."]}}